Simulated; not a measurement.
{"formula": "CaZn5Al2", "space_group": "Immm", "property": "relaxed structure and formation energy", "method": {"name": "r²SCAN", "program": "dft", "known_error": "On alloys and other crystals with few anions or none in our tests, it missed measured formation enthalpies by 0.05 eV per atom and volumes by 1.5% on average. Its competing phases and elements may have used any of our builds. Put on one zero, their energies agreed within 0.13 meV per atom in nine of ten, but about one magnetic run in fifty ended in another state."}, "notes": ["A learned potential took the relaxation's first steps, and DFT finished it. No distortion of lower symmetry was looked for, except any that an order of spins or orbitals brings, so the crystal may be unstable against one.", "The hull is built from a list of measured and predicted phases of these elements, in the same method. Most of those were relaxed by a learned potential and then loosely by DFT, which in a few left the potential's cell as it was.", "The states at the Fermi level are averaged over about 0.1 eV.", "A label such as Zn1 counts that element's sites, in the structure's order.", "The formation energy is relative to fcc Ca, hcp Zn and fcc Al.", "Our list of phases has no other structure of this formula, so none was compared."], "structure": {"cell": {"a": 4.026, "b": 7.004, "c": 10.075}, "sites": [["Ca", "2a", 0, 0, 0], ["Zn", "2d", 0.5, 0, 0.5], ["Zn", "8l", 0, 0.1841, 0.3695], ["Al", "4j", 0.5, 0, 0.2514]], "relaxed_in": "r²SCAN", "before_relaxation": {"source": "a calculated one from the Alexandria database", "space_group": "Immm", "cell": {"a": 4.075, "b": 7.073, "c": 10.198}, "sites": [["Ca", "2a", 0, 0, 0], ["Zn", "2d", 0.5, 0, 0.5], ["Zn", "8l", 0, 0.1851, 0.3683], ["Al", "4j", 0.5, 0, 0.2516]]}}, "values": {"formation_energy_eV_per_atom": -0.167, "energy_above_hull_meV_per_atom": 79, "cohesive_energy_eV_per_atom": 2.24, "band_gap_eV": 0.0, "states_at_fermi_level_per_eV_per_atom": 0.25, "unenhanced_sommerfeld_coefficient_mJ_per_K2_per_mol_of_atoms": 0.59, "density_g_per_cm3": 4.92, "volume_Å3_per_atom": 17.76, "magnetic_order": "none", "dimensions_of_bonding": 3, "is_polar": false, "nearest_neighbours_Å": {"Zn–Al": 2.5, "Ca–Al": 3.24}, "neighbours": {"Ca": "4 Al at 3.24 Å and 10 Zn (8 at 3.27 and 2 at 3.50 Å)", "Zn1": "2 Al at 2.50 Å, 8 Zn at 2.73 Å and 2 Ca at 3.50 Å", "Zn2": "3 Al (1 at 2.53 and 2 at 2.67 Å), 4 Zn (1 at 2.58, 1 at 2.63 and 2 at 2.73 Å) and 2 Ca at 3.27 Å", "Al": "7 Zn (1 at 2.50, 2 at 2.53 and 4 at 2.67 Å) and 2 Ca at 3.24 Å"}, "lowest_mixture_of_other_formulas": [{"formula": "Ca4Zn51", "space_group": "R-3", "share_of_atoms": 0.48, "formation_energy_eV_per_atom": -0.196, "structure_is_from": "the Materials Project"}, {"formula": "CaZn2Al2", "space_group": "I4/mmm", "share_of_atoms": 0.451, "formation_energy_eV_per_atom": -0.338, "structure_is_from": "the Materials Project"}, {"formula": "Al", "share_of_atoms": 0.07}], "energy_above_that_mixture_meV_per_atom": 79}, "notes_on_the_results": {"notes": ["No lower state came from starting with parallel spins."]}, "run_times": {"relaxation_and_ground_state": ["The learned potential PET-MAD, first guess at the structure, which DFT may not use (8 atoms): 13 s on 4 vCPUs (AMD EPYC).", "r²SCAN single point, 5 runs (8 atoms): from 7 s (288 k-points, light settings) to 12 s (640 k-points) on 4 vCPUs (AMD EPYC), summing to 47 s.", "r²SCAN relaxation, 2 runs (8 atoms): 7 s (288 k-points, 5 steps) and 10 s (640 k-points, 4 steps) on 16 vCPUs (AMD EPYC).", "r²SCAN single point with band energies (8 atoms, 320 k-points, bands at 244 k-points): 10 s on 16 vCPUs (AMD EPYC).", "Together these used 11 vCPU-minutes."]}}